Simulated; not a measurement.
{"material": "amorphous SiO₂/largely crystalline HfO₂ with an oxide layer of 75% Pb and 25% V", "family": "dipole layers between amorphous silica and largely crystalline hafnia", "design": {"dopant": "Pb", "codopant": "V", "share": 25}, "added_cations_1e14_per_cm2": {"Pb": 5.44, "V": 1.81}, "method": "Learned potentials made this structure. NEP89 quenched the two films, and PET-MAD relaxed them, and then, with every mass set to 25 u, melted the middle of the stack at 5000 K, held it at 3200 K for 4.5 ps, cooled it to 1400 K in 9 ps and then to 100 K, and relaxed it. r²SCAN at 500 eV (PAW, Γ point, dipole correction) then relaxed it for up to 12 steps, towards 0.12 eV/Å. Atoms tagged 0 stayed where the potentials put them, and those tagged 2 moved as one body. The undoped stacks' and crystalline oxides' values were calculated beforehand in the DFT code, with the same PAW files. A threshold shift is the vacuum step of a blank, which is the same stack with a layer of HfO₂, less this stack's.", "check_against_measurements": "This method missed its check: for six elements, differences between mean shifts were 0.32 V off, where 0.25 was allowed and predicting no change gives 0.44. That supports a large change's direction, and not its size. The other quantities are unchecked. No measured shift was compared for Pb. No measured shift was compared for V.", "limits": "There is no silicon channel, gate metal or fixed charge, and the layer was put at the interface by hand. The potentials have no explicit long-range electrostatics. PET-MAD's energies favour large dipoles more than r²SCAN's do, so it probably exaggerates differences between layers. The slab's free faces can set its gap. The melt's height is fixed by an assumed volume for each oxide, which the added thickness mostly repeats.", "note": "This is one small glass. Its step scatters from glass to glass by 0.6 to 1.2 V, depending on the layer, so only the mean of many is a prediction. A state's shares are as the DFT code divides it among the atoms, and another division would give other shares.", "zero_of_the_shifts": "The blank only adds HfO₂ to HfO₂, which should shift nothing, yet its vacuum step lies 0.26 ± 0.05 V from that of the stack with no layer, for an unknown cause. So the zero of these shifts is unsure by about that much, and those from the blank were mostly more negative than the measured ones.", "threshold_shift_of_all_cells_V": {"mean": -0.784, "standard_error": 0.07, "cells": 127, "mean_from_the_stack_with_no_layer": -0.523}, "r2SCAN": {"vacuum_step_hafnia_less_silica_eV": -0.63, "slab_gap_eV": 2.971, "highest_filled_state_shares": {"Si": 0.0, "O": 0.81, "Hf": 0.05, "Pb": 0.14, "V": 0.0}, "lowest_empty_state_shares": {"Si": 0.01, "O": 0.29, "Hf": 0.02, "Pb": 0.02, "V": 0.66}, "threshold_shift_V": -0.878, "largest_force_left_eV_per_angstrom": 0.106, "dopants": {"Pb": {"effective_coordination_number": 4.24, "oxygen_bond_angstrom": 2.4, "share_of_its_oxygens_on_Si": 0.21, "share_of_its_oxygens_on_Hf": 0.79}, "V": {"effective_coordination_number": 3.84, "oxygen_bond_angstrom": 1.701, "share_of_its_oxygens_on_Si": 0.25, "share_of_its_oxygens_on_Hf": 0.5}}, "Si_O_Si_bridges": 43, "oxygens_on_one_Si": 10, "O_O_bonds": 0}, "structure_from_the_learned_potentials": {"cell_angstrom": [10.5, 10.5, 30.0], "elements": "Si O O O O O O Si O Si O O Si O Si Si O O O O O O O Si O Si Si Si O Si O O Si O Si O O O Si Si O O O O O O Si Si O O O O O O Si Si O O O O O Si Si O O O O Si O Si O Si O Hf Hf O Hf Hf Hf O O Hf Hf O O Hf Hf O Hf O O O O O O O Hf O Hf Hf O O O Hf O O O O O O Hf O O Hf O O O Hf O O O Hf O O O Hf O Hf O O O O O O O Hf Hf O Hf Hf O O O O Pb V O V Pb O O O O Pb Pb O O Pb O O O Pb O", "tags": "0001010101010001011001101010100111000001011010011110001100101100101111101222212122212212112121222111122122112211111112222221122111212121122121111111111111111111111", "positions_angstrom": [[4.192, 7.309, 6.434], [10.113, 2.678, 7.11], [5.676, 0.878, 5.312], [4.158, 4.628, 12.231], [7.445, 2.252, 6.818], [4.339, 7.364, 12.411], [2.158, 2.069, 6.589], [7.333, 6.177, 14.468], [2.629, 6.923, 6.207], [0.008, 2.491, 14.515], [1.363, 6.406, 8.535], [2.531, 6.349, 10.881], [7.486, 5.762, 8.769], [6.693, 7.176, 8.656], [5.198, 10.013, 6.131], [8.105, 0.355, 9.94], [8.448, 8.192, 6.568], [7.772, 5.448, 10.323], [6.979, 5.488, 13.016], [10.499, 6.681, 6.167], [5.989, 3.708, 5.444], [3.916, 3.162, 10.092], [2.858, 9.518, 11.655], [3.377, 1.341, 7.384], [5.306, 9.907, 12.499], [1.363, 6.176, 6.907], [8.629, 0.51, 12.946], [5.959, 2.256, 6.195], [8.396, 9.81, 13.948], [1.162, 3.162, 7.27], [6.44, 9.789, 7.153], [8.979, 4.097, 12.22], [1.082, 6.281, 10.157], [8.978, 0.133, 11.331], [8.837, 1.728, 7.415], [5.156, 6.067, 6.075], [8.263, 9.516, 8.971], [6.666, 4.734, 7.815], [5.213, 7.354, 9.272], [0.039, 4.571, 12.337], [4.788, 8.552, 5.528], [4.758, 1.894, 12.152], [4.95, 6.033, 10.183], [4.737, 2.256, 7.295], [6.571, 0.624, 10.455], [1.644, 3.34, 8.826], [6.424, 5.077, 6.221], [5.982, 0.793, 11.973], [7.199, 1.301, 12.882], [1.113, 1.608, 15.329], [0.727, 3.508, 13.395], [8.926, 6.031, 8.085], [8.643, 1.626, 9.023], [3.774, 10.405, 6.801], [4.818, 3.382, 11.408], [7.546, 4.676, 11.73], [4.245, 7.67, 8.032], [7.83, 5.786, 5.72], [5.006, 8.637, 10.245], [1.404, 4.589, 6.584], [0.258, 7.588, 10.564], [4.331, 8.841, 11.712], [8.938, 6.659, 6.575], [8.978, 0.225, 6.803], [9.572, 3.253, 15.559], [2.813, 1.052, 8.882], [0.49, 4.87, 10.792], [2.492, 2.373, 9.838], [1.8, 1.84, 11.166], [3.963, 6.071, 11.498], [6.414, 3.581, 11.29], [8.029, 9.513, 7.36], [0.538, 4.529, 20.833], [9.559, 1.534, 24.261], [4.311, 9.368, 23.16], [0.812, 7.929, 24.684], [6.06, 1.532, 24.262], [2.66, 5.358, 20.439], [9.559, 6.784, 24.26], [4.366, 9.608, 21.058], [2.561, 8.251, 22.868], [7.808, 9.37, 23.163], [2.56, 6.78, 24.257], [4.463, 4.378, 21.046], [0.806, 5.488, 24.627], [0.81, 4.117, 23.158], [7.944, 7.994, 18.937], [7.805, 5.49, 24.633], [0.593, 2.928, 19.087], [0.926, 9.416, 21.085], [7.811, 2.683, 24.687], [7.932, 1.131, 19.916], [6.06, 3.003, 22.872], [10.228, 1.144, 18.105], [7.811, 7.932, 24.688], [4.309, 7.929, 24.686], [7.808, 4.12, 23.161], [6.27, 6.182, 18.621], [7.307, 8.92, 15.37], [4.676, 9.954, 17.551], [9.616, 9.074, 19.122], [2.56, 3.0, 22.866], [4.308, 2.68, 24.686], [6.221, 10.482, 20.429], [7.805, 0.241, 24.636], [9.548, 0.281, 22.676], [4.139, 6.936, 20.624], [2.454, 3.577, 19.641], [0.812, 2.679, 24.685], [2.555, 0.276, 22.675], [2.668, 8.626, 20.401], [9.803, 1.446, 13.478], [0.841, 4.308, 17.481], [1.528, 0.494, 17.024], [9.15, 3.766, 18.742], [6.268, 9.098, 18.963], [5.127, 0.894, 18.948], [0.81, 9.367, 23.159], [9.558, 8.255, 22.872], [6.055, 0.28, 22.676], [0.806, 0.238, 24.628], [4.31, 4.118, 23.159], [2.556, 5.526, 22.674], [4.394, 7.95, 17.301], [3.499, 5.511, 18.396], [6.06, 6.781, 24.26], [6.054, 5.529, 22.674], [5.878, 5.822, 20.65], [0.368, 6.002, 13.055], [9.355, 6.307, 18.528], [4.31, 0.238, 24.631], [8.634, 7.209, 14.143], [6.061, 8.254, 22.872], [0.565, 1.601, 20.59], [9.547, 5.53, 22.675], [9.451, 4.825, 16.886], [9.698, 0.094, 20.468], [9.559, 3.005, 22.872], [2.56, 1.531, 24.259], [9.155, 5.268, 20.396], [4.309, 5.487, 24.63], [7.777, 6.799, 20.612], [7.89, 9.446, 21.074], [1.602, 6.998, 19.809], [3.11, 1.578, 20.5], [10.37, 7.058, 14.363], [2.211, 1.939, 18.01], [4.814, 6.316, 17.583], [0.988, 9.579, 10.208], [7.579, 4.297, 21.024], [3.267, 0.035, 16.261], [0.623, 8.482, 14.457], [0.061, 6.242, 15.86], [8.022, 1.78, 17.84], [2.911, 3.853, 16.821], [4.922, 5.444, 16.217], [7.831, 5.276, 15.697], [0.597, 7.748, 17.895], [2.543, 9.676, 18.706], [6.267, 7.338, 14.809], [6.14, 10.216, 16.243], [2.587, 0.917, 13.055], [8.227, 8.261, 16.93]]}, "structure_after_r2SCAN": {"cell_angstrom": [10.5, 10.5, 30.0], "elements": "Si O O O O O O Si O Si O O Si O Si Si O O O O O O O Si O Si Si Si O Si O O Si O Si O O O Si Si O O O O O O Si Si O O O O O O Si Si O O O O O Si Si O O O O Si O Si O Si O Hf Hf O Hf Hf Hf O O Hf Hf O O Hf Hf O Hf O O O O O O O Hf O Hf Hf O O O Hf O O O O O O Hf O O Hf O O O Hf O O O Hf O O O Hf O Hf O O O O O O O Hf Hf O Hf Hf O O O O Pb V O V Pb O O O O Pb Pb O O Pb O O O Pb O", "tags": "0001010101010001011001101010100111000001011010011110001100101100101111101222212122212212112121222111122122112211111112222221122111212121122121111111111111111111111", "positions_angstrom": [[4.192, 7.309, 6.434], [10.113, 2.678, 7.11], [5.676, 0.878, 5.312], [4.109, 4.61, 12.222], [7.445, 2.252, 6.818], [4.259, 7.354, 12.383], [2.158, 2.069, 6.589], [7.221, 6.515, 14.136], [2.629, 6.923, 6.207], [-0.106, 2.739, 14.266], [1.363, 6.406, 8.535], [2.46, 6.268, 10.892], [7.486, 5.762, 8.769], [6.693, 7.176, 8.656], [5.198, 10.013, 6.131], [8.072, 0.358, 9.911], [8.448, 8.192, 6.568], [7.764, 5.43, 10.287], [6.772, 5.694, 12.799], [10.499, 6.681, 6.167], [5.989, 3.708, 5.444], [3.9, 3.158, 10.075], [2.864, 9.528, 11.62], [3.377, 1.341, 7.384], [5.32, 9.884, 12.472], [1.363, 6.176, 6.907], [8.658, 0.681, 12.835], [5.959, 2.256, 6.195], [8.659, 10.123, 14.005], [1.162, 3.162, 7.27], [6.44, 9.789, 7.153], [8.877, 4.277, 12.278], [1.033, 6.346, 10.128], [8.94, 0.134, 11.284], [8.837, 1.728, 7.415], [5.156, 6.067, 6.075], [8.263, 9.516, 8.971], [6.666, 4.734, 7.815], [5.213, 7.354, 9.272], [-0.061, 4.74, 12.214], [4.788, 8.552, 5.528], [4.719, 1.875, 12.129], [4.9, 6.035, 10.165], [4.737, 2.256, 7.295], [6.531, 0.635, 10.402], [1.644, 3.34, 8.826], [6.424, 5.077, 6.221], [5.934, 0.79, 11.921], [7.146, 1.293, 12.834], [0.913, 1.757, 15.052], [0.72, 3.773, 13.272], [8.926, 6.031, 8.085], [8.643, 1.626, 9.023], [3.774, 10.405, 6.801], [4.773, 3.365, 11.409], [7.445, 4.74, 11.696], [4.245, 7.67, 8.032], [7.83, 5.786, 5.72], [5.016, 8.632, 10.242], [1.404, 4.589, 6.584], [0.277, 7.702, 10.485], [4.311, 8.827, 11.696], [8.938, 6.659, 6.575], [8.978, 0.225, 6.803], [9.4, 3.483, 15.274], [2.813, 1.052, 8.882], [0.314, 4.953, 10.65], [2.472, 2.368, 9.85], [1.78, 1.838, 11.169], [3.911, 6.05, 11.483], [6.37, 3.586, 11.295], [8.029, 9.513, 7.36], [0.47, 4.883, 20.29], [9.435, 1.912, 23.702], [4.188, 9.746, 22.601], [0.689, 8.307, 24.125], [5.936, 1.911, 23.702], [2.546, 5.763, 19.894], [9.435, 7.162, 23.7], [4.238, 10.014, 20.508], [2.437, 8.629, 22.308], [7.685, 9.749, 22.604], [2.437, 7.158, 23.698], [4.339, 4.727, 20.48], [0.683, 5.866, 24.067], [0.686, 4.495, 22.599], [7.8, 8.415, 18.578], [7.681, 5.868, 24.074], [0.492, 3.296, 18.629], [0.801, 9.811, 20.526], [7.687, 3.061, 24.128], [7.8, 1.547, 19.44], [5.937, 3.381, 22.312], [10.082, 1.453, 17.78], [7.688, 8.31, 24.128], [4.186, 8.307, 24.126], [7.685, 4.498, 22.602], [6.155, 6.608, 18.106], [7.178, 9.276, 15.03], [4.573, 10.341, 17.058], [9.508, 9.455, 18.624], [2.436, 3.379, 22.307], [4.184, 3.058, 24.126], [6.1, 10.904, 19.907], [7.682, 0.619, 24.076], [9.424, 0.659, 22.117], [4.023, 7.317, 20.152], [2.401, 4.015, 18.981], [0.689, 3.057, 24.126], [2.432, 0.654, 22.116], [2.557, 8.986, 19.929], [9.735, 1.803, 13.114], [0.772, 4.612, 16.942], [1.396, 0.69, 16.746], [9.062, 4.133, 18.28], [6.104, 9.499, 18.46], [5.027, 1.325, 18.422], [0.687, 9.745, 22.6], [9.435, 8.633, 22.313], [5.932, 0.658, 22.116], [0.683, 0.616, 24.069], [4.186, 4.496, 22.599], [2.433, 5.904, 22.115], [4.378, 8.356, 16.628], [3.414, 6.015, 17.871], [5.937, 7.159, 23.701], [5.93, 5.908, 22.114], [5.755, 6.161, 20.104], [0.292, 6.211, 12.822], [9.269, 6.694, 18.098], [4.187, 0.616, 24.072], [8.505, 7.518, 13.666], [5.937, 8.632, 22.313], [0.486, 2.03, 20.161], [9.424, 5.908, 22.115], [9.388, 5.18, 16.474], [9.613, 0.532, 19.903], [9.436, 3.383, 22.313], [2.436, 1.909, 23.699], [9.048, 5.639, 19.912], [4.186, 5.865, 24.071], [7.643, 7.145, 20.158], [7.754, 9.791, 20.477], [1.471, 7.381, 19.299], [3.077, 2.028, 19.998], [10.253, 7.428, 13.928], [2.077, 2.163, 17.676], [4.747, 6.725, 17.006], [1.024, 9.706, 10.216], [7.454, 4.654, 20.463], [3.105, 0.393, 15.777], [0.614, 8.8, 13.856], [-0.106, 6.713, 15.481], [7.865, 2.16, 17.331], [2.928, 4.121, 16.543], [4.844, 5.736, 15.722], [7.757, 5.634, 15.357], [0.437, 8.138, 17.418], [2.495, 9.987, 18.204], [6.167, 7.678, 14.461], [6.026, 10.672, 15.769], [2.524, 0.849, 13.196], [8.057, 8.606, 16.559]]}, "run_times": ["melt and quench of 2 cells with the learned potential PET-MAD, 64 runs (163 atoms): 3,244 to 5,828 s each on 4 vCPUs (AMD EPYC, Intel Xeon).", "r²SCAN relaxation, 127 runs (163 atoms): 108 to 819 s each on 16 vCPUs (AMD EPYC, Intel Xeon).", "HSE06 single point, 4 runs (163 atoms): 756 to 891 s each on 16 vCPUs (AMD EPYC)."]}